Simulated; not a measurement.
{"material": "amorphous SiO₂/largely crystalline HfO₂ with an oxide layer of 75% In and 25% Ti", "family": "dipole layers between amorphous silica and largely crystalline hafnia", "design": {"dopant": "In", "codopant": "Ti", "share": 25}, "added_cations_1e14_per_cm2": {"In": 5.44, "Ti": 1.81}, "method": "Learned potentials made this structure. NEP89 quenched the two films, and PET-MAD relaxed them, and then, with every mass set to 25 u, melted the middle of the stack at 5000 K, held it at 3200 K for 4.5 ps, cooled it to 1400 K in 9 ps and then to 100 K, and relaxed it. r²SCAN at 500 eV (PAW, Γ point, dipole correction) then relaxed it for up to 12 steps, towards 0.12 eV/Å. Atoms tagged 0 stayed where the potentials put them, and those tagged 2 moved as one body. The undoped stacks' and crystalline oxides' values were calculated beforehand in the DFT code, with the same PAW files. A threshold shift is the vacuum step of a blank, which is the same stack with a layer of HfO₂, less this stack's.", "check_against_measurements": "This method missed its check: for six elements, differences between mean shifts were 0.32 V off, where 0.25 was allowed and predicting no change gives 0.44. That supports a large change's direction, and not its size. The other quantities are unchecked. No measured shift was compared for In. Measured with Ti alone, in other stacks: about +0.25 V for 1 nm of its oxide (Maeng et al., Applied Physics Letters 96, 082905, 2010).", "limits": "There is no silicon channel, gate metal or fixed charge, and the layer was put at the interface by hand. The potentials have no explicit long-range electrostatics. PET-MAD's energies favour large dipoles more than r²SCAN's do, so it probably exaggerates differences between layers. The slab's free faces can set its gap. The melt's height is fixed by an assumed volume for each oxide, which the added thickness mostly repeats.", "note": "This is one small glass. Its step scatters from glass to glass by 0.6 to 1.2 V, depending on the layer, so only the mean of many is a prediction. A state's shares are as the DFT code divides it among the atoms, and another division would give other shares.", "zero_of_the_shifts": "The blank only adds HfO₂ to HfO₂, which should shift nothing, yet its vacuum step lies 0.26 ± 0.05 V from that of the stack with no layer, for an unknown cause. So the zero of these shifts is unsure by about that much, and those from the blank were mostly more negative than the measured ones. This layer's mean shift is negative from the blank and positive from the stack with no layer, so the calculation doesn't show which way it moves a threshold.", "threshold_shift_of_all_cells_V": {"mean": -0.043, "standard_error": 0.065, "cells": 127, "mean_from_the_stack_with_no_layer": 0.22}, "r2SCAN": {"vacuum_step_hafnia_less_silica_eV": -1.824, "slab_gap_eV": 3.099, "highest_filled_state_shares": {"Si": 0.03, "O": 0.95, "Hf": 0.01, "In": 0.01, "Ti": 0.01}, "lowest_empty_state_shares": {"Si": 0.01, "O": 0.45, "Hf": 0.04, "In": 0.3, "Ti": 0.19}, "threshold_shift_V": -0.197, "largest_force_left_eV_per_angstrom": 0.35, "dopants": {"In": {"effective_coordination_number": 4.04, "oxygen_bond_angstrom": 2.089, "share_of_its_oxygens_on_Si": 0.41, "share_of_its_oxygens_on_Hf": 0.35}, "Ti": {"effective_coordination_number": 4.94, "oxygen_bond_angstrom": 1.916, "share_of_its_oxygens_on_Si": 0.0, "share_of_its_oxygens_on_Hf": 0.8}}, "Si_O_Si_bridges": 44, "oxygens_on_one_Si": 8, "O_O_bonds": 0}, "structure_from_the_learned_potentials": {"cell_angstrom": [10.5, 10.5, 29.0], "elements": "Si O O Si O O Si O O O O O O O O O O O Si Si O Si O O O O Si Si O O Si O O Si Si O Si O Si Si O O O O Si Si O O O O O O O Si Si O O O Si Si Si O O Si O O O Si O O O Si O Hf Hf O Hf O O O Hf O O Hf O O O O O O Hf Hf Hf O O O O Hf O Hf Hf O O Hf Hf O O Hf O Hf Hf O Hf O Hf O Hf O O O O O Hf O O Hf O O O Hf O O O O O O O O O O O Hf O Hf O O O In In O O O In O Ti In O O In O O In O O Ti", "tags": "110110010111001001101111011001000100010100000111100100100011011010001010111222122112212221121211222211121221122221121111221122121121211221221112111111111111111111111", "positions_angstrom": [[5.314, 9.623, 11.128], [3.226, 6.771, 9.79], [6.627, 9.704, 5.489], [9.513, 2.552, 11.991], [7.615, 5.982, 12.479], [6.718, 4.893, 7.683], [4.509, 2.993, 8.396], [5.891, 2.899, 9.21], [7.6, 8.615, 7.781], [2.788, 3.312, 13.402], [5.252, 5.879, 11.384], [6.565, 9.444, 10.126], [5.556, 5.339, 5.346], [1.045, 4.351, 6.007], [4.123, 9.995, 10.06], [8.348, 3.036, 8.346], [1.243, 9.675, 5.62], [7.421, 4.561, 10.349], [1.897, 6.446, 10.695], [0.204, 8.68, 6.397], [4.751, 8.359, 11.986], [7.263, 0.595, 12.995], [2.676, 0.812, 12.883], [0.756, 7.509, 10.34], [4.457, 6.346, 7.466], [0.402, 1.872, 12.645], [4.305, 6.821, 12.346], [7.862, 9.688, 6.566], [9.864, 2.401, 6.31], [1.257, 4.99, 10.384], [4.021, 10.445, 8.506], [7.293, 3.114, 5.898], [2.915, 6.08, 5.373], [0.97, 3.44, 9.953], [3.371, 5.82, 8.528], [4.822, 3.277, 6.817], [7.117, 3.914, 8.927], [5.88, 0.239, 12.177], [1.555, 5.878, 6.262], [6.851, 5.894, 11.076], [3.652, 4.265, 8.946], [3.831, 10.454, 5.385], [1.917, 5.953, 7.844], [3.85, 1.557, 8.595], [6.113, 4.17, 6.344], [2.068, 2.256, 12.409], [7.189, 7.002, 9.946], [9.494, 6.07, 14.175], [8.053, 9.765, 13.478], [1.891, 1.73, 6.238], [5.171, 9.845, 7.524], [2.092, 2.613, 10.826], [8.015, 0.734, 7.055], [0.844, 2.901, 6.743], [8.396, 5.084, 13.601], [9.223, 9.119, 5.888], [2.683, 10.059, 7.67], [0.941, 3.118, 8.356], [0.146, 8.858, 9.645], [7.599, 8.459, 9.405], [2.395, 0.167, 6.184], [2.643, 6.592, 12.143], [8.329, 1.451, 12.036], [8.362, 2.306, 6.876], [0.772, 10.07, 10.518], [4.749, 7.971, 5.467], [0.517, 7.113, 6.005], [4.431, 6.442, 5.851], [9.066, 8.822, 9.945], [0.293, 8.938, 8.004], [10.012, 2.993, 10.519], [5.069, 9.499, 5.925], [3.479, 0.243, 16.117], [6.341, 2.262, 19.454], [7.701, 2.679, 15.669], [3.707, 9.2, 21.835], [4.824, 7.452, 22.123], [6.189, 0.449, 23.596], [2.35, 7.441, 19.841], [3.705, 5.705, 21.835], [4.822, 0.451, 22.121], [2.622, 5.724, 17.982], [10.146, 2.158, 18.136], [7.488, 9.194, 23.224], [3.707, 2.203, 21.833], [10.334, 7.551, 19.849], [8.957, 5.698, 21.835], [6.233, 2.195, 21.637], [8.632, 0.445, 23.646], [9.414, 3.591, 16.242], [8.991, 7.362, 18.302], [2.239, 9.199, 23.228], [1.27, 5.659, 19.524], [3.383, 3.952, 23.647], [7.601, 3.913, 19.851], [7.268, 2.852, 17.604], [8.632, 3.943, 23.645], [4.822, 3.953, 22.121], [8.636, 7.446, 23.652], [7.484, 2.194, 23.222], [3.952, 0.23, 18.167], [1.347, 4.432, 15.556], [0.183, 9.684, 17.773], [2.236, 2.201, 23.223], [3.84, 7.346, 18.454], [0.94, 3.951, 23.597], [8.958, 9.194, 21.834], [1.225, 9.25, 19.497], [7.387, 4.348, 14.649], [10.076, 7.446, 22.127], [10.072, 3.946, 22.122], [0.987, 9.19, 21.644], [7.487, 5.695, 23.224], [8.737, 0.728, 16.354], [6.621, 9.302, 19.531], [3.388, 7.453, 23.654], [1.176, 2.229, 19.527], [7.529, 7.45, 19.776], [5.181, 0.403, 19.966], [2.41, 0.52, 19.467], [6.235, 9.192, 21.64], [6.195, 7.446, 23.597], [3.784, 3.984, 18.137], [4.769, 2.083, 18.083], [6.19, 3.949, 23.595], [2.236, 5.701, 23.227], [6.871, 1.498, 14.286], [0.983, 2.195, 21.639], [5.059, 3.959, 19.899], [8.963, 4.008, 18.339], [6.234, 5.696, 21.639], [5.201, 9.092, 18.086], [0.984, 5.695, 21.641], [10.332, 3.986, 19.955], [9.167, 3.82, 12.882], [3.382, 0.452, 23.646], [8.956, 2.194, 21.831], [8.133, 9.209, 18.11], [0.945, 7.446, 23.602], [0.941, 0.451, 23.597], [10.366, 0.385, 19.986], [6.438, 5.674, 19.528], [5.047, 7.369, 20.036], [10.072, 0.445, 22.122], [0.506, 9.405, 14.35], [9.423, 7.775, 16.345], [4.018, 3.736, 16.014], [3.155, 5.306, 14.874], [1.912, 9.259, 15.888], [2.086, 7.17, 15.6], [2.384, 3.926, 19.782], [4.503, 6.423, 13.883], [0.217, 6.202, 15.753], [2.65, 8.983, 17.888], [0.699, 2.898, 16.385], [3.251, 1.998, 15.034], [7.682, 0.694, 19.376], [5.087, 5.724, 18.001], [9.045, 9.442, 15.201], [7.862, 5.703, 18.003], [10.39, 5.651, 17.952], [0.92, 10.184, 12.517], [1.15, 1.595, 15.354], [2.1, 2.688, 17.679], [9.213, 0.328, 18.154]]}, "structure_after_r2SCAN": {"cell_angstrom": [10.5, 10.5, 29.0], "elements": "Si O O Si O O Si O O O O O O O O O O O Si Si O Si O O O O Si Si O O Si O O Si Si O Si O Si Si O O O O Si Si O O O O O O O Si Si O O O Si Si Si O O Si O O O Si O O O Si O Hf Hf O Hf O O O Hf O O Hf O O O O O O Hf Hf Hf O O O O Hf O Hf Hf O O Hf Hf O O Hf O Hf Hf O Hf O Hf O Hf O O O O O Hf O O Hf O O O Hf O O O O O O O O O O O Hf O Hf O O O In In O O O In O Ti In O O In O O In O O Ti", "tags": "110110010111001001101111011001000100010100000111100100100011011010001010111222122112212221121211222211121221122221121111221122121121211221221112111111111111111111111", "positions_angstrom": [[5.46, 9.716, 11.078], [3.339, 6.793, 9.783], [6.627, 9.704, 5.489], [9.427, 2.813, 11.898], [7.74, 6.261, 12.24], [6.718, 4.893, 7.683], [4.509, 2.993, 8.396], [5.891, 2.903, 9.213], [7.6, 8.615, 7.781], [2.827, 3.166, 13.091], [5.254, 5.817, 11.574], [6.806, 9.54, 10.186], [5.556, 5.339, 5.346], [1.045, 4.351, 6.007], [4.243, 9.984, 10.028], [8.348, 3.036, 8.346], [1.243, 9.675, 5.62], [7.39, 4.619, 10.329], [2.044, 6.561, 10.745], [0.204, 8.68, 6.397], [4.969, 8.422, 11.906], [7.248, 0.956, 12.804], [2.308, 0.576, 12.602], [1.004, 7.743, 10.431], [4.457, 6.346, 7.466], [0.24, 2.015, 12.536], [4.427, 6.969, 12.401], [7.862, 9.688, 6.566], [9.864, 2.401, 6.31], [1.392, 5.114, 10.384], [4.021, 10.445, 8.506], [7.293, 3.114, 5.898], [2.915, 6.08, 5.373], [0.984, 3.588, 9.918], [3.371, 5.82, 8.528], [4.822, 3.277, 6.817], [7.117, 3.914, 8.927], [5.866, 0.421, 12.096], [1.555, 5.878, 6.262], [6.767, 5.949, 11.005], [3.652, 4.265, 8.946], [3.831, 10.454, 5.385], [1.917, 5.953, 7.844], [3.85, 1.557, 8.595], [6.113, 4.17, 6.344], [1.96, 2.111, 12.251], [6.762, 7.021, 9.8], [9.777, 6.294, 13.745], [8.208, 10.226, 13.298], [1.891, 1.73, 6.238], [5.171, 9.845, 7.524], [1.977, 2.566, 10.695], [8.015, 0.734, 7.055], [0.844, 2.901, 6.743], [8.472, 5.444, 13.435], [9.223, 9.119, 5.888], [2.683, 10.059, 7.67], [0.941, 3.118, 8.356], [0.048, 8.784, 9.611], [7.553, 8.36, 9.373], [2.395, 0.167, 6.184], [2.777, 6.712, 12.199], [8.191, 1.784, 11.724], [8.362, 2.306, 6.876], [0.194, 10.19, 10.375], [4.749, 7.971, 5.467], [0.517, 7.113, 6.005], [4.431, 6.442, 5.851], [9.068, 8.191, 9.861], [0.293, 8.938, 8.004], [9.978, 3.424, 10.519], [5.069, 9.499, 5.925], [3.65, 0.759, 15.842], [6.406, 2.782, 19.159], [7.773, 3.198, 15.36], [3.759, 9.732, 21.54], [4.877, 7.983, 21.829], [6.242, 0.98, 23.302], [2.41, 7.975, 19.53], [3.758, 6.237, 21.541], [4.874, 0.982, 21.827], [2.665, 6.242, 17.65], [10.205, 2.647, 17.862], [7.54, 9.726, 22.93], [3.759, 2.734, 21.539], [10.393, 8.014, 19.61], [9.01, 6.229, 21.541], [6.286, 2.726, 21.343], [8.684, 0.976, 23.352], [9.494, 4.093, 15.98], [9.04, 7.953, 18.024], [2.292, 9.73, 22.934], [1.304, 6.197, 19.223], [3.435, 4.484, 23.353], [7.65, 4.42, 19.555], [7.333, 3.338, 17.311], [8.684, 4.475, 23.351], [4.874, 4.485, 21.827], [8.689, 7.978, 23.358], [7.537, 2.726, 22.928], [3.957, 0.775, 17.907], [1.431, 4.878, 15.291], [-0.041, 9.91, 17.643], [2.289, 2.732, 22.929], [3.863, 7.911, 18.134], [0.993, 4.483, 23.303], [9.011, 9.726, 21.54], [1.236, 9.751, 19.214], [7.422, 4.989, 14.597], [10.128, 7.978, 21.832], [10.124, 4.478, 21.828], [1.04, 9.721, 21.35], [7.539, 6.227, 22.93], [8.797, 1.251, 16.147], [6.581, 9.774, 19.223], [3.441, 7.985, 23.36], [1.212, 2.754, 19.249], [7.599, 7.998, 19.507], [5.205, 0.914, 19.669], [2.414, 1.034, 19.202], [6.288, 9.724, 21.346], [6.247, 7.978, 23.303], [3.847, 4.508, 17.936], [4.811, 2.612, 17.828], [6.243, 4.481, 23.301], [2.289, 6.233, 22.933], [6.889, 1.934, 14.063], [1.036, 2.726, 21.345], [5.127, 4.483, 19.628], [9.011, 4.546, 18.037], [6.287, 6.228, 21.345], [5.159, 9.616, 17.772], [1.037, 6.226, 21.347], [10.381, 4.519, 19.65], [8.973, 3.905, 13.005], [3.435, 0.984, 23.352], [9.008, 2.725, 21.537], [7.991, 9.717, 17.715], [0.998, 7.977, 23.308], [0.993, 0.982, 23.302], [10.396, 0.916, 19.691], [6.504, 6.216, 19.241], [5.11, 7.96, 19.72], [10.125, 0.977, 21.828], [0.368, 9.738, 14.315], [9.196, 8.056, 15.995], [4.131, 4.286, 15.848], [3.214, 5.988, 15.035], [2.071, 9.882, 15.447], [2.083, 7.753, 15.396], [2.43, 4.47, 19.511], [4.653, 6.871, 13.986], [0.229, 6.698, 15.456], [2.598, 9.567, 17.564], [0.752, 3.343, 16.126], [3.372, 2.581, 14.943], [7.71, 1.169, 19.126], [5.121, 6.272, 17.751], [8.951, 9.902, 15.165], [7.928, 6.238, 17.772], [10.448, 6.196, 17.649], [0.371, 10.259, 12.352], [1.243, 1.942, 15.235], [2.174, 3.181, 17.422], [9.191, 0.82, 17.946]]}, "run_times": ["melt and quench of 2 cells with the learned potential PET-MAD, 64 runs (165 atoms): 2,012 to 5,506 s each on 4 vCPUs (AMD EPYC, Intel Xeon).", "r²SCAN relaxation, 127 runs (165 atoms): 102 to 1,129 s each on 16 vCPUs (AMD EPYC, Intel Xeon).", "HSE06 single point, 4 runs (165 atoms): 474 to 1,427 s each on 16 vCPUs (AMD EPYC, Intel Xeon)."]}